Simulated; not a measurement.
{"formula": "YbAu2In", "space_group": "Fm-3m", "property": "optical response and colour of a metal", "method": {"name": "r²SCAN", "program": "dft", "known_error": "In our tests on 21 metals, its reflectance near 633 nm missed the measured one by 4 percentage points in the median, but by 19 to 28 in copper, TiN and AuAl₂, and in an earlier test by 38 in VN."}, "notes": ["The spectrum is that of independent particles, without local fields or spin–orbit coupling. The free electrons' damping isn't calculated, but taken as 0.1 eV. The transitions between bands are smeared by 0.1 eV, and their lifetimes, which would smooth peaks and dips, are left out.", "A reflectance is a flat surface's at normal incidence, and the colour is that of its mirror reflection in daylight. They and ε are means over polarisations. The film is free-standing and has that mean ε, and the sunlight is AM1.5G. The sphere is far smaller than the wavelength, and a value for a range is a mean over photon energy.", "r²SCAN puts the filled d bands of Au too high, so any transitions from them begin too low, in a true metal by some tenths of an eV. Correlation, which makes the electrons of a narrow f band heavier, is left out, so the real plasma energies are probably lower. r²SCAN misplaces the f levels of Yb, so the transitions from or to them are unreliable.", "The lowest plasmon is taken as the first energy at which ε₁ rises through zero with an ε₂ under 2, or under 5 if that zero is sharp. The strongest peak of energy loss can lie far higher.", "The remaining notes are on the crystal's structure and ground state.", "A real form can lie above another if it is made at high pressure or temperature. DFT can also misrank two forms, as r²SCAN puts rutile above anatase, and hcp Co above bcc.", "r²SCAN binds trivalent Yb too weakly, by about 0.6 eV for each Yb atom beyond its usual error, and divalent YbCl₂ by 0.4, in our tests against measurement. It also puts Yb's filled 4f levels too high, which narrows the gap of a compound of divalent Yb or closes it."], "caution": "The crystal's structure or ground state is in some doubt; see the notes after the results.", "values": {"unscreened_plasma_energy_of_free_electrons_eV": 5.42, "lowest_plasmon_eV": 3.68, "interband_onset_eV": null, "width_of_clear_window_above_plasmon_eV": 0.0, "reflectance_percent": {"450 nm": 74, "550 nm": 84, "633 nm": 84, "650 nm": 84}, "permittivity_at_633_nm": {"ε1": -21, "ε2": 10}, "interband_ε2": {"0.5 eV": 162, "0.75 eV": 97, "1 eV": 61, "1.25 eV": 41, "1.5 eV": 21, "2 eV": 9.0, "3 eV": 3.0, "5 eV": 6.9}, "plasmonic_quality_−ε1/ε2_at_633_nm": 2.1, "colour_CIELAB": {"L*": 93, "a*": -2, "b*": 7, "C*": 7}, "sunlight_absorbed_by_an_opaque_piece_percent": 19, "daylight_through_a_10_nm_film_percent": 36, "absorption_of_a_small_sphere_in_water_um2_per_um3": {"400 to 700 nm": 27, "700 to 1350 nm": 1.8}, "mean_interband_ε2_from_800_to_2500_nm": 72}, "structure": {"cell": {"a": 6.944}, "sites": [["Yb", "4a", 0, 0, 0], ["Au", "8c", 0.25, 0.25, 0.25], ["In", "4b", 0.5, 0.5, 0.5]], "relaxed_in": "r²SCAN", "starting_structure": "a measured one from the Crystallography Open Database"}, "ground_state": {"method": "r²SCAN", "program": "dft", "energy_above_hull_meV_per_atom": 8, "magnetic_order": "none"}, "notes_on_the_results": {"notes": ["With the transitions between bands, the lowest plasmon lies at 3.68 eV, where the mean ε₁ rises through zero and ε₂, with the free electrons' part, is 3.2. With such a loss a zero counts only if its width is under a fifth of its energy, and this one's width is 0.70 eV.", "Up to 8 eV, the mean ε₂ of the transitions between bands has local peaks of 166 at 0.5 eV and 7.5 at 4.7 eV. It is already over 1 at 0.3 eV, the lowest energy that is looked at, so no onset is given. It is over 1 at the plasmon, so no clear window, in which it would stay under 1, opens there.", "Between 0.5 and 5 eV, a small sphere of it in water absorbs with its most prominent peak at 3.18 eV, where its cross-section for each volume is 121 μm² per μm³ and ε is −3.3 + 2.8i. The sphere's plasmon needs ε₁ near −3.5 and a small ε₂.", "The remaining notes are on the crystal's structure and ground state.", "Another structure of this formula, one from Alexandria in space group P6_3/mmc, lies 7 meV per atom below the crystal.", "Spin–orbit coupling takes the ground state's density of states at the Fermi level from 0.69 to 1.22 per eV per atom. So large a change may come from a sharp peak, and is then unreliable."]}, "run_times": {"this_property": ["r²SCAN single point with independent-particle optics (4 atoms, 9×9×9 k-mesh, 30 empty bands): 1.9 min on 4 vCPUs (AMD EPYC)."]}}